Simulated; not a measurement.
{"formula": "C7H20Cl3CoN4O5", "space_group": "Pc", "property": "refractive index and optical absorption", "method": {"name": "r²SCAN+rVV10 by independent particles, moved to HSE06's gap, without excitons, local fields, phonons or spin–orbit coupling", "program": "dft"}, "notes": ["The onsets rest on HSE06's gap, which is too narrow in such crystals, and leave out excitons, which lower a real edge and so take back much of that error, or reverse it. In our two tests, that gap lay 0.3 and 0.4 eV above the measured edge of absorption.", "Coordinates of k are in the reciprocal axes of the conventional cell.", "The remaining notes are on the crystal's structure and ground state.", "In a crystal of molecules, the gap in r²SCAN+rVV10 was typically 35 to 45% narrower than by G₀W₀ in our tests."], "caution": "Some of these results are doubtful; see the notes after them.", "values": {"refractive_index_at_long_wavelengths": 1.66, "electronic_permittivity": 2.75, "refractive_index_at_589_nm": 1.68, "refractive_index_at_589_nm_by_polarisation": {"nearly perpendicular to the ab plane": 1.67, "along b": 1.67, "at 3° from a": 1.69}, "birefringence_at_long_wavelengths": 0.019, "birefringence_at_589_nm": 0.021, "abbe_number": 51, "onset_of_direct_absorption_at_1_per_μm_eV": 5.44, "onset_above_band_gap_eV": 0.96, "onset_of_direct_absorption_at_10_per_μm_eV": 6.32, "direct_absorption_at_589_nm_per_μm": 0, "efficiency_of_an_ideal_solar_cell_0.5_μm_thick_by_direct_absorption_percent": 0.0}, "structure": {"cell": {"a": 6.367, "b": 11.136, "c": 10.714, "beta": 113.43}, "sites": [["N", "2a", 0, 0.0987, 0], ["N", "2a", 0.1625, 0.2885, 0.9116], ["N", "2a", 0.3628, 0.1216, 0.2624], ["N", "2a", 0.5265, 0.3116, 0.1747], ["H", "2a", 0.0477, 0.0109, 0.0201], ["H", "2a", 0.0627, 0.4601, 0.9487], ["H", "2a", 0.1293, 0.4486, 0.8029], ["H", "2a", 0.2694, 0.254, 0.8701], ["H", "2a", 0.2623, 0.1432, 0.3135], ["H", "2a", 0.3544, 0.0307, 0.249], ["H", "2a", 0.389, 0.4816, 0.182], ["H", "2a", 0.4169, 0.4379, 0.4797], ["H", "2a", 0.5077, 0.3407, 0.3621], ["H", "2a", 0.6488, 0.1372, 0.4524], ["H", "2a", 0.644, 0.2769, 0.1414], ["H", "2a", 0.6732, 0.4828, 0.1942], ["H", "2a", 0.7207, 0.4091, 0.0001], ["H", "2a", 0.7132, 0.1099, 0.3078], ["H", "2a", 0.7289, 0.0887, 0.802], ["H", "2a", 0.792, 0.3242, 0.3728], ["H", "2a", 0.807, 0.3008, 0.8529], ["H", "2a", 0.8746, 0.1157, 0.0345], ["H", "2a", 0.8912, 0.2667, 0.7183], ["H", "2a", 1.0107, 0.0638, 0.8109], ["Co", "2a", 0.26, 0.2067, 0.0883], ["C", "2a", 0.1799, 0.4204, 0.9088], ["C", "2a", 0.4202, 0.4644, 0.9907], ["C", "2a", 0.5047, 0.4407, 0.142], ["C", "2a", 0.6017, 0.1584, 0.3452], ["C", "2a", 0.6167, 0.2911, 0.3236], ["C", "2a", 0.9073, 0.1172, 0.8504], ["C", "2a", 0.927, 0.2489, 0.8249], ["O", "2a", 0.1131, 0.1584, 0.4548], ["O", "2a", 0.1289, 0.3313, 0.5875], ["O", "2a", 0.2609, 0.1444, 0.6948], ["O", "2a", 0.4706, 0.2472, 0.5876], ["O", "2a", 0.5642, 0.4108, 0.9325], ["Cl", "2a", 0.0414, 0.3258, 0.1589], ["Cl", "2a", 0.2448, 0.2213, 0.5811], ["Cl", "2a", 0.4835, 0.0825, 0.0269]], "relaxed_in": "r²SCAN+rVV10", "starting_structure": "a measured one from the Crystallography Open Database"}, "ground_state": {"method": "r²SCAN+rVV10", "program": "dft", "energy_above_hull_meV_per_atom": 350, "magnetic_order": "none"}, "notes_on_the_results": {"notes": ["The shift to HSE06's gap, of 2.04 eV, is probably set by d or f levels. It would then be false for the other transitions, and this spectrum far from the real one.", "Every transition is moved up by 2.04 eV, which makes the least direct gap 4.49 eV, as in HSE06. That is also its band gap, to within 0.02 eV.", "The transition across r²SCAN+rVV10's least direct gap, at the zone-boundary point k = (0.5, 0.5, 0), is forbidden or nearly so: its Kane energy 2|p|²/m is under 0.01 eV. The first transition at that point whose mean Kane energy is 1 eV or more lies 2.47 eV higher.", "Direct absorption that is under 1 per μm, but can still matter in a thick piece, begins at the least direct gap of 4.49 eV.", "The polarisations' onsets lie close together: their spread, from where one reaches 1 per μm to where all do, is 0.01 eV.", "Up to 11 eV, the mean ε₂, smoothed by 0.1 eV, has peaks of 0.37 at 5.7 eV, 3.7 at 6.7 eV, 1.2 at 7.4 eV and 1.5 at 7.9 eV.", "If this gap lies between the filled and the empty d levels of Co, HSE06 may overstate it, since in pyrite it sets such levels over 1 eV farther apart than GW does (Zhang and Jiang, 2021, Front. Chem. 9, 747972). The onsets would then be too high, and the index too low."], "on_the_method": {"known_error": "In our test on pyrite, in which so large a shift was set by d levels, this method put the edge of absorption over 1 eV too high."}}, "run_times": {"this_property": ["HSE06 single point with band energies (80 atoms, 12 k-points, bands at 6 k-points): 63 s on 32 vCPUs (Intel Xeon).", "r²SCAN+rVV10 single point with independent-particle optics (80 atoms, 36 k-points, 325 bands, k·p interpolation between the k-points): 3.6 min on 16 vCPUs (Intel Xeon).", "r²SCAN+rVV10 single point with independent-particle optics (80 atoms, 36 k-points, 1 k-point for the optics, 111 empty bands): 73 s on 16 vCPUs (Intel Xeon).", "Together these used 1.9 vCPU-hours."]}}